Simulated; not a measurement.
{"material": "amorphous Si₂₈Se₇₂", "family": "infrared chalcogenide glasses", "design": {"base": "Se", "second": "Si", "second_percent": 28, "third": null, "third_percent": 0, "fourth": null, "fourth_percent": 0}, "nominal_atomic_percent": {"Se": 72.0, "Si": 28.0}, "method": "One cell of this glass, which learned potentials quenched from the melt and DFT then relaxed. One cell's values scatter about the glass's. The melts were cooled under a load, which was chosen to bring six trial glasses near their measured densities. So fast a quench leaves more disorder than a real glass has, and the composition may really crystallise or unmix. VASP then calculated the cells in r²SCAN+rVV10 at one k-point, without spin. A cell counts as relaxed if no force is over 0.15 eV/Å. A learned potential proposes how the ions follow a strain or a field, and directions in which it slides are pinned. That can leave one cell's modulus a fifth too high. The moduli are Voigt's averages, an upper bound. Neighbours are counted within 0.4 Å of the sum of their covalent radii but not across four-membered rings, and their means are over the atoms. The mean bond length averages each kind of bond's median. The formation energy is from the elements' crystals and molecules, whose runs had their own cutoff and k-meshes, with no correction. The electrons' responses are plain r²SCAN's. The spectrum is of independent electrons on a finer mesh, with the empty bands raised by HSE06's shift. Tauc's line is fitted where α is 100,000 to 400,000 per cm. The index is at 1550 nm, from that spectrum alone. The index leaves out the defects' absorption, below the Tauc gap or under 0.25 eV in r²SCAN. A nearly gapless cell's index can be a fifth from the others'.", "check_against_measurements": {"summary": "Against measurements on chalcogenide films and glasses, this method's mean error, and its root-mean-square error in a change, were: density 3% low and 4% (32 cases, and 1 with no value); Young's modulus 14% low and 20% (32 cases); index 7% high and 11% (18 cases); dielectric constant κ 4% high and 24% (8 cases, and 2 with no value); Tauc gap 22% low and 29% (27 cases). Over amorphous materials of all sorts, they were 1% high and 2% for 50 bond lengths, and 1% high and 13% for 53 coordination numbers. Between like materials the Tauc gap did no better than predicting no change. There were too few cases to judge dielectric constant κ. No formation energy or thermal conductivity was compared.", "properties": {"density": {"bar": "met", "least_change_taken_as_resolved": "10%"}, "Young's modulus": {"bar": "missed, with an error in a change of 20%, against a bar of 13% and 44% for predicting no change", "least_change_taken_as_resolved": "22%"}, "refractive index": {"bar": "missed, with an error in a change of 11%, against a bar of 3.5% and 22% for predicting no change", "least_change_taken_as_resolved": "13%"}, "mean bond length": {"bar": "missed, with an error in a change of 2.7% among films, against a bar of 2% and 22% for predicting no change", "least_change_taken_as_resolved": "4%"}, "mean coordination number": {"bar": "missed, with an error in a change of 13% (15% among films), against a bar of 10% and 69% for predicting no change", "least_change_taken_as_resolved": "17%"}}, "failed": {"Tauc gap, between like materials": "an error in a change of 29%, against a bar of 9% and 24% for predicting no change"}}, "atoms_in_the_cell": {"Se": 72, "Si": 28}, "density_g_per_cm3": 3.332, "youngs_modulus_gpa": 9.407, "mean_coordination": 2.56, "mean_bond_length_angstrom": 2.298, "formation_energy_ev_per_atom": -0.339, "bulk_modulus_gpa": 7.98, "shear_modulus_gpa": 3.608, "failures": [], "structure_from_the_learned_potential": {"cubic_cell_side_angstrom": 14.761, "positions_angstrom": {"Se": [[12.735, 3.503, 2.246], [0.061, 13.273, 14.458], [11.595, 0.167, 0.646], [1.432, 3.528, 4.484], [6.68, 5.366, 11.083], [7.079, 7.239, 4.891], [0.466, 6.33, 7.84], [3.63, 4.808, 8.823], [5.291, 0.272, 14.293], [4.348, 5.459, 3.206], [1.181, 8.571, 8.141], [9.658, 5.323, 2.71], [2.96, 0.104, 13.759], [3.275, 13.202, 10.43], [4.885, 2.819, 6.022], [14.187, 2.252, 13.813], [2.046, 5.405, 12.098], [13.409, 9.933, 5.831], [1.297, 7.182, 4.91], [8.098, 9.045, 8.212], [7.222, 7.284, 0.944], [7.854, 2.196, 12.7], [1.988, 3.798, 0.763], [4.237, 1.788, 2.579], [12.921, 6.038, 7.525], [7.411, 14.759, 6.694], [10.671, 7.868, 5.256], [4.02, 2.678, 11.825], [6.528, 2.425, 9.157], [11.506, 2.211, 3.778], [2.619, 10.855, 13.398], [14.654, 2.353, 5.848], [1.299, 7.844, 2.641], [9.204, 4.435, 6.087], [11.02, 8.147, 1.021], [5.849, 4.055, 0.139], [1.941, 11.01, 5.292], [6.61, 12.356, 9.014], [11.251, 7.456, 12.084], [3.456, 7.305, 14.697], [12.114, 9.87, 9.44], [8.355, 9.426, 10.562], [7.102, 11.222, 5.537], [6.131, 11.998, 12.492], [0.124, 8.204, 11.277], [9.936, 3.797, 10.015], [0.135, 0.55, 2.673], [13.382, 4.774, 10.918], [12.478, 1.228, 10.9], [10.088, 12.226, 7.511], [4.664, 9.148, 3.019], [2.702, 12.504, 1.971], [4.496, 9.599, 10.502], [11.001, 1.136, 7.452], [13.946, 13.586, 6.036], [2.684, 0.039, 5.4], [9.021, 0.011, 10.088], [9.234, 0.248, 0.609], [14.709, 12.12, 10.873], [9.948, 13.748, 4.186], [10.963, 3.578, 13.642], [13.849, 11.643, 2.754], [6.634, 13.786, 3.073], [3.315, 2.731, 7.799], [8.316, 10.096, 2.717], [12.744, 12.173, 9.716], [8.949, 10.082, 13.716], [7.777, 2.213, 3.6], [14.359, 6.272, 14.487], [12.668, 10.481, 13.223], [12.473, 6.365, 5.223], [1.69, 12.004, 9.219]], "Si": [[2.303, 12.832, 14.516], [0.515, 13.198, 1.932], [12.267, 2.35, 0.305], [7.824, 13.306, 4.955], [3.478, 7.355, 2.217], [3.256, 2.122, 4.6], [4.039, 11.453, 11.743], [8.854, 8.877, 0.893], [14.526, 11.673, 4.923], [12.709, 3.053, 12.276], [1.839, 5.726, 14.335], [5.161, 3.882, 10.236], [9.142, 6.257, 4.718], [7.821, 3.4, 10.749], [9.608, 3.481, 4.035], [5.664, 2.34, 13.366], [8.588, 0.23, 2.811], [6.821, 8.378, 2.909], [10.598, 1.609, 9.667], [10.983, 9.049, 13.7], [6.491, 10.73, 10.619], [8.004, 11.24, 7.628], [0.467, 0.351, 4.931], [0.802, 9.15, 5.962], [9.345, 14.368, 7.86], [12.777, 9.039, 11.457], [14.671, 6.156, 12.23], [4.098, 3.847, 1.584]]}}, "structure_relaxed_by_dft": {"cubic_cell_side_angstrom": 14.775, "positions_angstrom": {"Se": [[12.714, 3.552, 2.279], [0.025, 13.283, 14.473], [11.552, 0.201, 0.706], [1.359, 3.507, 4.576], [6.671, 5.381, 11.11], [7.082, 7.273, 4.945], [0.476, 6.36, 7.844], [3.599, 4.839, 8.822], [5.267, 0.248, 14.252], [4.425, 5.473, 3.196], [1.22, 8.622, 8.152], [9.669, 5.351, 2.774], [2.901, 0.176, 13.877], [3.288, 13.277, 10.428], [4.865, 2.789, 6.049], [14.208, 2.257, 13.872], [2.065, 5.459, 12.12], [13.45, 9.877, 5.793], [1.282, 7.106, 4.906], [8.188, 9.046, 8.225], [7.233, 7.218, 1.0], [7.831, 2.194, 12.681], [1.961, 3.861, 0.81], [4.198, 1.802, 2.602], [12.946, 6.086, 7.56], [7.441, 14.762, 6.697], [10.663, 7.894, 5.333], [4.004, 2.64, 11.78], [6.526, 2.483, 9.114], [11.537, 2.264, 3.86], [2.731, 10.932, 13.447], [14.622, 2.29, 5.937], [1.341, 7.822, 2.641], [9.21, 4.458, 6.158], [11.024, 8.073, 0.918], [5.814, 4.013, 0.118], [1.967, 10.951, 5.249], [6.659, 12.344, 8.969], [11.215, 7.395, 12.004], [3.501, 7.321, 14.723], [12.171, 9.866, 9.33], [8.386, 9.424, 10.578], [7.217, 11.202, 5.506], [6.217, 12.069, 12.464], [0.056, 8.172, 11.196], [9.952, 3.801, 10.088], [0.059, 0.543, 2.692], [13.45, 4.728, 10.947], [12.518, 1.25, 10.879], [10.161, 12.263, 7.493], [4.705, 9.164, 3.027], [2.657, 12.518, 1.989], [4.505, 9.673, 10.521], [11.032, 1.146, 7.46], [13.985, 13.525, 6.066], [2.647, 0.031, 5.384], [9.018, 0.03, 10.086], [9.214, 0.472, 0.634], [14.75, 12.027, 10.895], [9.965, 13.802, 4.132], [10.976, 3.554, 13.664], [13.861, 11.621, 2.76], [6.623, 13.822, 3.104], [3.291, 2.738, 7.833], [8.374, 10.064, 2.686], [12.788, 12.142, 9.712], [8.878, 9.988, 13.682], [7.767, 2.257, 3.686], [14.388, 6.33, 14.502], [12.578, 10.468, 13.115], [12.496, 6.43, 5.254], [1.748, 11.968, 9.269]], "Si": [[2.278, 12.878, 14.549], [0.467, 13.213, 1.937], [12.282, 2.369, 0.351], [7.86, 13.318, 4.948], [3.526, 7.364, 2.23], [3.214, 2.126, 4.631], [4.096, 11.56, 11.745], [8.856, 8.813, 0.865], [14.565, 11.628, 4.922], [12.738, 3.038, 12.312], [1.852, 5.777, 14.366], [5.142, 3.907, 10.223], [9.138, 6.277, 4.791], [7.804, 3.419, 10.746], [9.616, 3.511, 4.095], [5.632, 2.323, 13.337], [8.56, 0.293, 2.831], [6.854, 8.369, 2.939], [10.614, 1.62, 9.683], [10.936, 8.992, 13.62], [6.531, 10.755, 10.615], [8.092, 11.236, 7.616], [0.419, 0.323, 4.946], [0.839, 9.099, 5.959], [9.372, 14.385, 7.863], [12.718, 9.001, 11.369], [14.686, 6.172, 12.244], [4.08, 3.854, 1.601]]}}, "run_times": ["melt and quench on a learned NEP in LAMMPS, and an anneal on PET-MAD-S 1.6, 6 runs (100 atoms): 852 to 1,388 s each on 4 vCPUs (AMD EPYC).", "r²SCAN+rVV10 relaxation in VASP, 6 runs (100 atoms): 338 to 1,317 s each on 16 vCPUs (AMD EPYC, Intel Xeon).", "r²SCAN response to a field in VASP, 4 runs (100 atoms): 1,826 to 3,487 s each on 16 vCPUs (AMD EPYC).", "r²SCAN+rVV10 force constants in VASP, 4 runs (100 atoms): 568 to 678 s each on 16 vCPUs (AMD EPYC).", "r²SCAN+rVV10 elastic constants in VASP, 6 runs (100 atoms): 761 to 1,669 s each on 16 vCPUs (AMD EPYC).", "HSE06 levels in VASP, 4 runs (100 atoms): 177 to 653 s each on 16 vCPUs (AMD EPYC).", "r²SCAN optical spectrum in VASP, 4 runs (100 atoms): 422 to 841 s each on 16 vCPUs (AMD EPYC, Intel Xeon)."]}